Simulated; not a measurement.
{"formula": "CeTaO4", "space_group": "P2_1/c", "property": "magnetic ordering temperature, exchange couplings and magnons", "method": {"name": "r²SCAN+U (U = 1 eV on Ce) fit to collinear orders' energies, with a classical Monte Carlo", "program": "The DFT code and UppASD 6.0.2", "known_error": "Our tests had too few crystals with such spins to give its error."}, "notes": ["These values belong to the calculated collinear order, which may well not be the real one, and another order would have others.", "The couplings are from the energies of collinear orders, with the relaxed crystal held. 14 runs were made, in cells of up to 48 atoms. The k-meshes have 16 to 32 points.", "The Curie–Weiss temperature is much rougher than an ordering temperature, and can have the wrong sign where couplings compete.", "With the same couplings, quantum spins S would have mean-field and Curie–Weiss temperatures (S + 1)/S times as large as these classical ones.", "With a U the couplings and magnons may still be too strong. Classical spins order too low, which can hide that in the temperature.", "The remaining notes are on the crystal's structure and ground state.", "In our tests on UO₂, CeO₂ and CeF₃, the gap in r²SCAN+U was about 1 to 3 eV too narrow (against the measured gaps in Chen and Kaltsoyannis, J. Phys. Chem. C 126, 11426, 2022; Lukens et al., Chemical Science, 2023; and Itoh et al., Journal of Luminescence, 2009).", "r²SCAN+U can choose the wrong magnetic order, or give one to a crystal that really has none."], "caution": "Some of these results are doubtful; see the notes after them.", "structure": {"cell": {"a": 7.667, "b": 5.524, "c": 7.77, "beta": 100.59}, "sites": [["Ce", "4e", 0.1531, 0.2272, 0.3974], ["Ta", "4e", 0.3344, 0.7326, 0.1915], ["O", "4e", 0.1175, 0.518, 0.1694], ["O", "4e", 0.1688, 0.5063, 0.6334], ["O", "4e", 0.3328, 0.658, 0.9456], ["O", "4e", 0.4446, 0.0851, 0.7937]], "relaxed_in": "r²SCAN+U (U = 1 eV on Ce)", "starting_structure": "a measured one from the Crystallography Open Database"}, "values": {"curie_temperature_K": null}, "ground_state": {"method": "r²SCAN+U", "program": "dft", "energy_above_hull_meV_per_atom": 0, "magnetic_order": "ferromagnetic", "kind_of_order_is_decided_in_this_method": false}, "notes_on_the_results": {"notes": ["Because of the f moments of Ce, none of the figures below is given as a value.", "They are fitted to E = −Σ J e·e over pairs of unit vectors, so a positive J favours parallel spins. There are 7 couplings, out to 6.1 Å, which take in those of longer bonds. Of the couplings, 2 are too small to tell from none, and taken as none. The fit misses the energies by 0.01 meV per spin, where those energies span 0.20 meV per spin. The spins are Ce 1.0 μB, by the orders' net moments. Spin–orbit coupling is left out, and the functional describes the f moments of Ce badly, so what follows may be far from the truth. One of the orders lies 0.08 meV per spin below the calculated order.", "The chief couplings in meV, each with the first atom's number of such neighbours: Ce–Ce −0.05 (2 at 3.89 Å), +0.07 (1 at 3.97 Å), +0.02 (2 at 4.05 Å), +0.02 (1 at 4.30 Å), +0.01 (2 at 5.52 Å).", "All of one atom's couplings add up to: Ce +0.03 meV.", "Cooled in UppASD, the model ends in a spiral or canted state, 0.07 meV per spin below this order. That gain is 81.1% of the cooled state's energy. In that state the Ce–Ce pairs at 3.89 Å that are parallel in this order have a mean cosine of −1.00, and the Ce–Ce pairs at 4.05 Å that are parallel in this order have a mean cosine of −1.00.", "In a classical Monte Carlo (UppASD) the cooled state orders at 0.25 K, against 0.69 K in mean field. That state isn't the collinear order that was calculated. In one direction its order has next to no stiffness, since its layers or chains are hardly coupled or since couplings cancel, and a lone layer or chain of such spins never quite orders. So the Monte Carlo's figure is only an estimate: the temperature at which the order spreads across the finite sample that was simulated, or across one of its layers. Whether and where the real crystal orders would depend on its anisotropy and on quantum fluctuations, which are left out. The Curie–Weiss temperature is +0.13 K.", "The remaining notes are on the crystal's structure and ground state.", "The magnetic order is undecided, since the lowest states are too close to rank with confidence."]}, "run_times": {"this_property": ["r²SCAN+U single point, 3 runs (24 atoms, 32 k-points, spin-polarised): 96 s to 3.0 min each on 4 vCPUs (AMD EPYC), summing to 7.0 min.", "r²SCAN+U single point, 11 runs (spin-polarised): from 47 s (24 atoms, 32 k-points) to 2.2 min (48 atoms, 16 k-points) on 16 vCPUs (AMD EPYC), summing to 16 min.", "UppASD, classical Heisenberg Monte Carlo temperature scan with the model's ground state (4 spins and 16 couplings per cell, supercells of some thousands of spins): 2.1 min on 16 vCPUs (AMD EPYC).", "Together these used 5.2 vCPU-hours."]}}